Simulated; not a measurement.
{"formula": "RhIrGaAl", "space_group": "F-43m", "property": "orbital make-up of the electronic states", "method": {"name": "r²SCAN, with Löwdin's projections of the states", "program": "our DFT code", "known_error": "In our tests on 61 crystals, our DFT code and VASP agreed within 0.05 eV on a centre and 1 point on a share nine times in ten, but another choice of orbitals often changes a share by 10 to 60% of itself, and typically moves a centre by 0.1 eV, or by 0.3 for an early metal's d and 0.7 for a metal's p."}, "notes": ["Our DFT code projects the states on free atoms' orbitals, made orthogonal by Löwdin's method, and our own script averages over energy, so counts and shares are approximate.", "A shell's centre is the mean energy of the middle 80% of its filled states, over all its element's atoms, and its marks are the means around their 10% and 90% points. Its count includes its share of the bonds, so a formally empty shell has one too.", "Energies are from the Fermi level, and states are counted down to −12 eV, or −17 for Ga 4s, Ga 4p and Al 3p. A shell may have gaps between its marks, so its centre is a mean and needn't be a level. Weight in a distant band can pull a mark far out, and the centre too.", "Densities of states are of both spins, and are converged to about 5%, except beside narrow peaks and in dips. Those at the Fermi level are averaged over about 0.1 eV, so beside a steep edge they take in its tail.", "The rest of the states lies in shells that aren't named, such as most elements' outer s, or in no orbital, as between the atoms. Most metals' empty p shells aren't projected on, so their neighbours' counts and shares take in part of that weight.", "These states are calculated without spin–orbit coupling, which would split Ir 5d."], "structure": {"cell": {"a": 5.999}, "sites": [["Rh", "4a", 0, 0, 0], ["Ir", "4b", 0.5, 0.5, 0.5], ["Ga", "4c", 0.25, 0.25, 0.25], ["Al", "4d", 0.75, 0.75, 0.75]], "relaxed_in": "r²SCAN", "starting_structure": "a calculated one from the Alexandria database"}, "values": {"filled_shells": {"Rh 4d": {"electrons_per_atom": 8.4, "centre_eV": -3.59, "lower_mark_eV": -6.2, "upper_mark_eV": -1.9}, "Ir 5d": {"electrons_per_atom": 8.2, "centre_eV": -3.81, "lower_mark_eV": -6.4, "upper_mark_eV": -1.9}, "Ga 4s": {"electrons_per_atom": 0.9, "centre_eV": -8.89, "lower_mark_eV": -10.9, "upper_mark_eV": -5.7}, "Ga 4p": {"electrons_per_atom": 2.2, "centre_eV": -5.38, "lower_mark_eV": -8.7, "upper_mark_eV": -2.1}, "Al 3p": {"electrons_per_atom": 2.0, "centre_eV": -5.37, "lower_mark_eV": -9.7, "upper_mark_eV": -2.1}}, "states_at_the_fermi_level_per_eV_per_atom": 0.34, "mean_states_per_eV_per_atom_in_ranges_from_the_fermi_level": {"−1.5 to 0 eV": 0.18, "−0.3 to 0 eV": 0.21, "0 to 0.3 eV": 0.52, "0 to 1.5 eV": 0.46}, "shares_at_the_fermi_level_percent": {"Rh 4d": 43, "Ir 5d": 30, "Ga 4p": 9, "Al 3p": 8, "Ga 4s": 1, "the rest": 8}, "states_at_the_fermi_level_per_eV_per_atom_of_its_element": {"Rh 4d": 0.59, "Ir 5d": 0.42, "Ga 4s": 0.014, "Ga 4p": 0.13, "Al 3p": 0.12}}, "ground_state": {"method": "r²SCAN", "program": "our DFT code", "energy_above_hull_meV_per_atom": 41, "magnetic_order": "none"}, "notes_on_the_results": {"notes": ["Within 1.5 eV of the Fermi level the density of states, per eV and atom and averaged over about 0.1 eV, is highest (0.65) at +0.30 eV. It stays above half of that from −0.03 to +1.13 eV. Within 1.5 eV of the Fermi level it is lowest (0.13) at −0.45 eV."]}, "run_times": {"this_property": ["Our DFT code, r²SCAN single point with density of states (4 atoms, 10×10×10 k-mesh, 19×19×19 k-mesh for the density of states): 17 s on 4 vCPUs (AMD EPYC)."]}}